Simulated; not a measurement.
{"formula": "KNa2YSi6O15", "space_group": "Imma", "property": "point defect", "of": {"defect": "O vacancy", "site": ["O", "8h", 0, 0.1202, 0.408]}, "method": {"name": "r²SCAN supercell at one k-point, searched from several starting structures in PBEsol, corrected for its size, and set against HSE06's band edges", "program": "VASP 6.6.1, with our DFT code for the band edges and the permittivity, and pydefect 0.10.1 for the correction", "known_error": "Seven anion vacancies' levels were 0.6 eV from measured ones on average; formation energies were 0.5 eV off for Schottky and Frenkel pairs, nearly all in halides, and a like calculation of neutral oxygen vacancies was 0.8 eV off."}, "notes": ["Charges from +2 to 0 were calculated, in a supercell of 100 atoms whose images lie 10.1 Å apart. There, at one mean-value k-point, away from Γ, VASP relaxed ten defect structures with PBEsol, and then, with r²SCAN, the best at each charge that the defect held. A relaxation stops, often at its first step in the second functional, once it is predicted to gain under 4 meV more in the first or 8 meV in the second, and that gain is counted. One that runs out of steps may have up to 50 meV left. The size correction (after Kumagai and Oba) uses a static permittivity of 5.8 to 7.6 by axis. Of three sites it is on the one that is lowest at a charge of +2, by 1.85 and 2.65 eV in PBEsol. Its other charges were started only there, and on another site its levels may differ. Of the six sites that O has, only three were calculated.", "The remaining notes are on the crystal's structure and ground state.", "The gap in r²SCAN is typically 20 to 30% too narrow, by our tests."], "caution": "Some of these results are doubtful; see the notes after them.", "structure": {"cell": {"a": 8.567, "b": 14.973, "c": 10.611}, "sites": [["K", "4e", 0, 0.25, 0.1803], ["Na", "8g", 0.25, 0.508, 0.25], ["Y", "4a", 0, 0, 0], ["Si", "8h", 0, 0.15, 0.7154], ["Si", "16j", 0.1722, 0.1456, 0.4686], ["O", "4e", 0, 0.25, 0.7749], ["O", "8h", 0, 0.0724, 0.8163], ["O", "8h", 0, 0.1202, 0.408], ["O", "8i", 0.2043, 0.25, 0.429], ["O", "16j", 0.1526, 0.1391, 0.6218], ["O", "16j", 0.1906, 0.0862, 0.0847]], "relaxed_in": "r²SCAN", "starting_structure": "a calculated one from the Materials Project"}, "values": {"host_band_gap_eV": 6.71, "stable_charges": [2, 0], "further_charges_may_be_stable": true, "transition_levels": [{"charges": "+2/0", "above_valence_band_eV": 3.41, "below_conduction_band_eV": 3.3}], "formation_energy_with_fermi_level_at_valence_band_top_eV": {"+2": -5.52, "0": 1.3}, "formation_energy_with_fermi_level_in_mid_gap_eV": 1.19, "growth_for_these_energies": {"favours_the_defect": "most", "chemical_potentials_from_elements_at_0_K_eV": {"O": -4.64}, "in_equilibrium_with": ["elemental Si", "solid Na₂SiO₃ from the Materials Project", "solid K₃YSi₂O₇ (structure by analogy)", "solid NaYSiO₄ from the Materials Project"]}, "opposite_growth": {"chemical_potentials_from_elements_at_0_K_eV": {"O": -1.1}, "in_equilibrium_with": ["O₂ gas at 1000 K and 1 bar"], "adds_to_formation_energy_eV": 3.54}}, "ground_state": {"method": "r²SCAN", "program": "our DFT code", "energy_above_hull_meV_per_atom": 0, "magnetic_order": "none"}, "notes_on_the_results": {"notes": ["Aligned by the mean electrostatic potential, HSE06's valence-band top lies 0.84 eV below r²SCAN's, and its conduction-band bottom 0.28 eV above r²SCAN's, whose gap is 5.60 eV with the supercell's settings. Unless it is said below, a deep level stays put while those edges move, so its depth changes by that edge's shift.", "The level (+2/0) takes more than one electron at once (negative U), and there the charge +1 lies 1.58 eV higher.", "At a charge of +2, one Si atom nearby moves 1.3 Å away from the site, and then has 4 O at 1.57 to 1.74 Å, while one other Si atom moves 1.3 Å away from the site. At a charge of 0, its 2 nearest Si (at first 1.65 Å away) move about 0.2 Å inwards.", "No run was made at a negative charge, since the search stops where PBEsol shows no level of the defect's own for more electrons, so such a state isn't ruled out.", "With the Fermi level at the valence-band top, the formation energy is −0.54 eV at a charge of +1. By these runs that charge is never stable.", "O₂ is taken as no richer than at 1000 K and 1 bar, and all else is at 0 K. With the Fermi level less than 2.76 eV above the valence-band top its energy is below zero, so it would form until it had pushed the Fermi level back.", "Only the nearest neighbours are listed, so longer bonds may be left out. HSE06 often makes so wide a gap too narrow, by a few tenths of an eV or, in the widest, by over 2 eV, so levels may lie further from one edge or both than is given, and one just inside the true gap may be missed. The edges' error also passes into the formation energies of charged states, and of those with a shallow or localised carrier."]}, "run_times": {"this_property": ["Our DFT code, r²SCAN single point (50 atoms, 16 k-points): 23 s on 4 vCPUs (AMD EPYC).", "Our DFT code, HSE06 single point with band energies (50 atoms, 16 k-points, bands at 2 k-points): 3.1 min on 32 vCPUs (AMD EPYC).", "Our DFT code, r²SCAN single point with band energies (50 atoms, 36 k-points, bands at 4 k-points): 26 s on 16 vCPUs (AMD EPYC).", "Our DFT code, r²SCAN DFPT Γ-point phonons, permittivity and Born charges with their ground state (50 atoms, 16 k-points, further k-points of its own for the field's response): 2.2 min on 16 vCPUs (AMD EPYC).", "pydefect, finite-size charge corrections, 8 runs: 2 to 3 s each on 4 vCPUs, summing to 18 s.", "Its runs, timed or not, include those on the perfect crystal, and any on an element, but not those behind its hull of competing phases."]}}